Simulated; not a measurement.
{"material": "amorphous SiO₂ on InGaSb₂", "family": "amorphous insulators on silicon, germanium and other cubic channels", "design": {"channel": "InGaSb2", "host": "Si", "guest": null, "share": 0.2, "nitrogen": 0}, "what": "one periodic stack of amorphous SiO₂ and InGaSb₂(001), with two interfaces", "formula": "Ga24In24O138Sb40Si63", "method": "A stack is periodic, with two abrupt interfaces on InGaSb₂(001), and has no native oxide, interlayer, hydrogen or fixed charge. Both of the channel's faces end in Ga and In. The insulator has just enough extra anions to take the electrons of the faces' cut bonds. The channel is an unstrained, ordered cell of eight atoms, and not a random alloy. The insulator was melted and quenched between the faces by the learned potential PET-MAD, with every mass set to 25 u, under restraints that keep the channel whole, its back bonds free of anions, the anions apart and the film unpolarised. Then r²SCAN relaxed it for up to about eight steps at one k-point, with the channel's inner planes held, and lined up the two sides by the potentials at their atoms. The insulator's edges are medians over 6 cells of the glass alone, which PET-MAD quenched and r²SCAN relaxed. They are from PBE0 with 1/ε∞ of exact exchange, in one snapshot of PET-MAD's zero-point and 300 K vibrations. The channel's edges are HSE06's at r²SCAN's lattice, with the valence edge raised as spin–orbit coupling raises r²SCAN's. The code is our DFT code, but for the channel's lattice and spin–orbit shift and the glass's ε∞, which are VASP's.", "check_against_measurements": {"summary": "This method failed its check, against internal photoemission from one group on 12 channels and photoemission from seven groups on silicon. Between channels, a change in the insulator's conduction edge over the channel's valence edge was 0.68 eV off (root mean square), where 0.5 was allowed and predicting no change gives 0.70. A change of insulator was 0.69 eV off for electrons, against 0.64, and 0.87 for holes, against 0.92. Without silica, both were about twice as far off as predicting no change. Against internal photoemission, the conduction edges of insulators other than silica lay 0.5 eV too low on silicon, on average, and 0.5 eV too high on germanium. Barriers for holes were 0.7 eV too high on average, and Al₂O₃'s and HfO₂'s on silicon 0.9 to 2.3 eV too high. Nine of the alloy channels weren't compared, SiGe among them. The channel's gap, which the barrier for electrons subtracts, is unchecked, as are the density, the permittivity and the bonds.", "properties": {}}, "caveats": ["The potential feels no long-range field, and it sets where the ions near the interface end up, and so the interface's dipole. Melting eight pairs again in r²SCAN moved their mean barriers by up to 0.7 eV, and the standard errors leave that out.", "A stack has a gap if r²SCAN gives it over 0.3 eV at its one k-point. The others are averaged in, and the mean is unsound if they are the majority.", "By our own rule, a cell is partly crystallised if its cations' strongest Bragg peak is over half a perfect crystal's. Glassy ones have 0.15 to 0.4 of it, and some lie between.", "The hybrid's gaps of these glasses can miss those of real films by about 2 eV either way. Silica's is 9.9 eV against a measured 8.9 (Afanas'ev and Stesmans, 2000)."], "caution": "Some of these results are doubtful; see the notes after them.", "this_stack": {"electron_barrier_ev": 4.706, "hole_barrier_ev": 5.004, "r2scan_gap_at_one_k_point_ev": 0.261}, "mean_of_all_stacks": {"electron_barrier_ev": 4.478, "hole_barrier_ev": 5.232, "percent_with_a_gap": 80.0}, "partly_crystallised": false, "strongest_bragg_peak_of_the_cations": 0.143, "mean_atom_of_the_channel_faces": {"bonds_to_insulator_anions": 2.188, "bonds_to_insulator_cations": 0.062, "bonds_along_the_face": 0.0, "share_with_under_four_bonds": 0.125}, "largest_force_left_ev_angstrom": 0.12, "quench_ps": 13.8, "structure_from_learned_potential": {"lattice_angstrom": [[12.697, 0.0, 0.0], [0.0, 12.697, 0.0], [0.0, 0.0, 35.95]], "sites_fractional": [["Ga", 0.9674, 0.9893, 0.4313], ["In", 0.2975, 0.271, 0.4495], ["Ga", 0.955, 0.4892, 0.4401], ["In", 0.2063, 0.697, 0.4742], ["Ga", 0.5399, 0.0247, 0.4362], ["In", 0.7857, 0.2715, 0.4405], ["Ga", 0.5148, 0.4858, 0.4373], ["In", 0.7587, 0.7727, 0.4509], ["Sb", 0.1045, 0.3647, 0.4029], ["Sb", 0.3886, 0.1282, 0.3975], ["Sb", 0.1142, 0.8577, 0.4046], ["Sb", 0.3774, 0.6229, 0.4054], ["Sb", 0.6264, 0.3624, 0.3932], ["Sb", 0.8729, 0.1265, 0.3868], ["Sb", 0.6091, 0.8584, 0.3982], ["Sb", 0.8742, 0.6416, 0.3977], ["Ga", 0.0026, 0.2523, 0.3525], ["In", 0.2402, 0.9915, 0.3576], ["Ga", 0.0034, 0.7549, 0.3541], ["In", 0.2444, 0.4954, 0.3591], ["Ga", 0.4996, 0.2485, 0.3514], ["In", 0.7376, 0.9871, 0.3533], ["Ga", 0.4875, 0.735, 0.3555], ["In", 0.7517, 0.5042, 0.3535], ["Sb", 0.1164, 0.125, 0.3091], ["Sb", 0.3836, 0.375, 0.3091], ["Sb", 0.1164, 0.625, 0.3091], ["Sb", 0.3836, 0.875, 0.3091], ["Sb", 0.6164, 0.125, 0.3091], ["Sb", 0.8836, 0.375, 0.3091], ["Sb", 0.6164, 0.625, 0.3091], ["Sb", 0.8836, 0.875, 0.3091], ["Ga", 0.0, 0.0, 0.2649], ["In", 0.25, 0.25, 0.2649], ["Ga", 0.0, 0.5, 0.2649], ["In", 0.25, 0.75, 0.2649], ["Ga", 0.5, 0.0, 0.2649], ["In", 0.75, 0.25, 0.2649], ["Ga", 0.5, 0.5, 0.2649], ["In", 0.75, 0.75, 0.2649], ["Sb", 0.1164, 0.375, 0.2208], ["Sb", 0.3836, 0.125, 0.2208], ["Sb", 0.1164, 0.875, 0.2208], ["Sb", 0.3836, 0.625, 0.2208], ["Sb", 0.6164, 0.375, 0.2208], ["Sb", 0.8836, 0.125, 0.2208], ["Sb", 0.6164, 0.875, 0.2208], ["Sb", 0.8836, 0.625, 0.2208], ["Ga", 0.0, 0.25, 0.1766], ["In", 0.25, 0.0, 0.1766], ["Ga", 0.0, 0.75, 0.1766], ["In", 0.25, 0.5, 0.1766], ["Ga", 0.5, 0.25, 0.1766], ["In", 0.75, 0.0, 0.1766], ["Ga", 0.5, 0.75, 0.1766], ["In", 0.75, 0.5, 0.1766], ["Sb", 0.1164, 0.125, 0.1325], ["Sb", 0.3836, 0.375, 0.1325], ["Sb", 0.1164, 0.625, 0.1325], ["Sb", 0.3836, 0.875, 0.1325], ["Sb", 0.6164, 0.125, 0.1325], ["Sb", 0.8836, 0.375, 0.1325], ["Sb", 0.6164, 0.625, 0.1325], ["Sb", 0.8836, 0.875, 0.1325], ["Ga", 0.0006, 0.9992, 0.0897], ["In", 0.2502, 0.2536, 0.088], ["Ga", 0.9848, 0.514, 0.0941], ["In", 0.2579, 0.7494, 0.0857], ["Ga", 0.495, 0.0062, 0.0882], ["In", 0.7521, 0.249, 0.088], ["Ga", 0.5095, 0.497, 0.0848], ["In", 0.7431, 0.7573, 0.0849], ["Sb", 0.1101, 0.3992, 0.0558], ["Sb", 0.3858, 0.1368, 0.0414], ["Sb", 0.1282, 0.8919, 0.0448], ["Sb", 0.3962, 0.6311, 0.0377], ["Sb", 0.6322, 0.372, 0.0387], ["Sb", 0.882, 0.1161, 0.0457], ["Sb", 0.5921, 0.8788, 0.0412], ["Sb", 0.8859, 0.6215, 0.0438], ["Ga", 0.0128, 0.2568, 0.0164], ["In", 0.2255, 0.0458, 0.9964], ["Ga", 0.0222, 0.7453, 0.0078], ["In", 0.2238, 0.5264, 0.0065], ["Ga", 0.5105, 0.2471, 0.9939], ["In", 0.6918, 0.0422, 0.0033], ["Ga", 0.4418, 0.7845, 0.9853], ["In", 0.8062, 0.4589, 0.9955], ["O", 0.207, 0.3884, 0.4739], ["O", 0.1811, 0.6756, 0.644], ["O", 0.2613, 0.6365, 0.9254], ["O", 0.6261, 0.0545, 0.9088], ["Si", 0.7254, 0.6581, 0.5399], ["Si", 0.6002, 0.367, 0.6734], ["O", 0.3526, 0.6446, 0.6809], ["Si", 0.4806, 0.6072, 0.7984], ["Si", 0.4082, 0.4549, 0.8545], ["Si", 0.7227, 0.4668, 0.4888], ["Si", 0.2874, 0.0713, 0.7219], ["O", 0.5116, 0.3055, 0.7728], ["O", 0.3796, 0.1584, 0.6443], ["O", 0.1656, 0.9908, 0.8207], ["Si", 0.9213, 0.6366, 0.5865], ["Si", 0.959, 0.1665, 0.8115], ["O", 0.4763, 0.5099, 0.7693], ["O", 0.5186, 0.0976, 0.77], ["Si", 0.032, 0.5224, 0.52], ["O", 0.5044, 0.6678, 0.628], ["Si", 0.886, 0.7586, 0.76], ["O", 0.7029, 0.5925, 0.8816], ["Si", 0.6785, 0.5719, 0.9251], ["O", 0.8999, 0.5998, 0.8611], ["O", 0.9798, 0.3887, 0.6546], ["O", 0.6679, 0.8663, 0.684], ["O", 0.6859, 0.975, 0.5086], ["O", 0.6122, 0.0879, 0.7039], ["O", 0.3966, 0.1178, 0.8933], ["O", 0.2989, 0.0039, 0.6834], ["O", 0.2191, 0.4916, 0.6883], ["O", 0.823, 0.3075, 0.6184], ["O", 0.3358, 0.8728, 0.8171], ["Si", 0.9348, 0.1227, 0.684], ["O", 0.0607, 0.7848, 0.8526], ["O", 0.5929, 0.4793, 0.9308], ["O", 0.6806, 0.187, 0.7994], ["Si", 0.9554, 0.1617, 0.4866], ["O", 0.8298, 0.8219, 0.7263], ["Si", 0.9805, 0.8859, 0.6698], ["Si", 0.0882, 0.2166, 0.7395], ["O", 0.6365, 0.8586, 0.8886], ["Si", 0.6298, 0.2724, 0.5293], ["O", 0.7493, 0.6769, 0.6777], ["Si", 0.7219, 0.5618, 0.6968], ["Si", 0.9836, 0.3011, 0.9381], ["Si", 0.042, 0.3022, 0.5464], ["O", 0.5135, 0.992, 0.8527], ["O", 0.4261, 0.9765, 0.6189], ["O", 0.1324, 0.7971, 0.9243], ["O", 0.1043, 0.3381, 0.938], ["O", 0.5445, 0.7058, 0.7037], ["Si", 0.017, 0.56, 0.8488], ["Si", 0.3851, 0.2365, 0.6799], ["O", 0.8937, 0.987, 0.9373], ["Si", 0.909, 0.3611, 0.8578], ["O", 0.1958, 0.1182, 0.8807], ["O", 0.0022, 0.5889, 0.6771], ["O", 0.4697, 0.3338, 0.9571], ["O", 0.8119, 0.6866, 0.5724], ["Si", 0.7057, 0.633, 0.7814], ["O", 0.8666, 0.0902, 0.796], ["O", 0.3662, 0.2359, 0.5007], ["O", 0.8634, 0.8489, 0.6565], ["Si", 0.9244, 0.5031, 0.658], ["O", 0.1103, 0.5808, 0.8791], ["O", 0.4915, 0.0018, 0.4832], ["O", 0.0145, 0.1108, 0.8465], ["O", 0.3779, 0.1628, 0.7175], ["O", 0.3436, 0.4294, 0.5294], ["Si", 0.7032, 0.2709, 0.6123], ["O", 0.3796, 0.6831, 0.7926], ["O", 0.2737, 0.6985, 0.8552], ["O", 0.7336, 0.734, 0.5046], ["O", 0.3282, 0.3899, 0.744], ["O", 0.7465, 0.8476, 0.9489], ["O", 0.0229, 0.7971, 0.698], ["O", 0.2282, 0.0231, 0.6162], ["Si", 0.4397, 0.0958, 0.8519], ["Si", 0.2829, 0.1157, 0.9138], ["O", 0.1596, 0.5229, 0.5268], ["Si", 0.5445, 0.7368, 0.5916], ["Si", 0.7588, 0.0234, 0.4755], ["O", 0.1747, 0.1301, 0.727], ["O", 0.7969, 0.4189, 0.8595], ["O", 0.0051, 0.4347, 0.8425], ["O", 0.6312, 0.2758, 0.9162], ["O", 0.7464, 0.5347, 0.5264], ["Si", 0.0327, 0.6736, 0.7089], ["Si", 0.8673, 0.1084, 0.9316], ["O", 0.9857, 0.4053, 0.5275], ["O", 0.623, 0.5213, 0.4691], ["O", 0.1417, 0.2061, 0.9924], ["Si", 0.5518, 0.837, 0.6997], ["O", 0.0238, 0.0668, 0.4691], ["O", 0.1362, 0.6704, 0.9827], ["O", 0.2778, 0.3043, 0.6794], ["O", 0.5311, 0.8518, 0.9538], ["O", 0.7053, 0.3373, 0.4993], ["O", 0.9301, 0.8094, 0.9078], ["Si", 0.4205, 0.3959, 0.7749], ["O", 0.0531, 0.998, 0.5726], ["O", 0.789, 0.7283, 0.7867], ["Si", 0.2362, 0.6031, 0.8824], ["O", 0.5976, 0.1583, 0.5145], ["O", 0.6868, 0.2567, 0.5686], ["Si", 0.0482, 0.8358, 0.893], ["O", 0.6254, 0.3606, 0.6291], ["Si", 0.2843, 0.9831, 0.8031], ["Si", 0.4956, 0.9161, 0.5883], ["O", 0.9489, 0.6573, 0.7423], ["O", 0.0717, 0.9587, 0.8878], ["Si", 0.6952, 0.1618, 0.6818], ["Si", 0.1382, 0.9503, 0.597], ["O", 0.4394, 0.3885, 0.4647], ["O", 0.4526, 0.8338, 0.6703], ["O", 0.9642, 0.1782, 0.6452], ["Si", 0.2383, 0.3835, 0.7115], ["O", 0.4771, 0.5565, 0.8404], ["Si", 0.7414, 0.0727, 0.8019], ["O", 0.791, 0.1569, 0.9003], ["O", 0.7819, 0.5443, 0.9489], ["Si", 0.2941, 0.7529, 0.8146], ["Si", 0.065, 0.749, 0.8096], ["O", 0.1864, 0.8271, 0.5894], ["Si", 0.2107, 0.7304, 0.9506], ["O", 0.2948, 0.9959, 0.7584], ["Si", 0.1171, 0.7597, 0.6188], ["O", 0.679, 0.0764, 0.4448], ["O", 0.2614, 0.3868, 0.9822], ["O", 0.9294, 0.341, 0.9014], ["Si", 0.2286, 0.6172, 0.6817], ["O", 0.9825, 0.195, 0.7163], ["O", 0.2791, 0.2241, 0.9376], ["Si", 0.6333, 0.8102, 0.9307], ["O", 0.6185, 0.4891, 0.6863], ["O", 0.0133, 0.5649, 0.4783], ["O", 0.4718, 0.3825, 0.8837], ["Si", 0.6272, 0.9787, 0.8722], ["Si", 0.9467, 0.2926, 0.6267], ["O", 0.5988, 0.8499, 0.6049], ["O", 0.6795, 0.2846, 0.6949], ["Si", 0.592, 0.0263, 0.743], ["Si", 0.6751, 0.1601, 0.9284], ["O", 0.1675, 0.3202, 0.5428], ["Si", 0.786, 0.5436, 0.8532], ["O", 0.9823, 0.6008, 0.5498], ["O", 0.4439, 0.8029, 0.5731], ["O", 0.9395, 0.264, 0.4602], ["Si", 0.4222, 0.3473, 0.5081], ["O", 0.8966, 0.5445, 0.6164], ["Si", 0.5398, 0.3657, 0.9216], ["O", 0.3458, 0.0782, 0.8227], ["O", 0.5316, 0.9161, 0.734], ["O", 0.4825, 0.3196, 0.6806], ["O", 0.8999, 0.2661, 0.8293], ["Si", 0.8736, 0.8621, 0.9439], ["O", 0.0456, 0.6222, 0.8108], ["O", 0.6994, 0.004, 0.7664], ["O", 0.7734, 0.134, 0.9631], ["O", 0.0769, 0.8774, 0.6385], ["O", 0.8211, 0.4901, 0.6839], ["O", 0.9824, 0.004, 0.6851], ["O", 0.1583, 0.6618, 0.7164], ["O", 0.5916, 0.1446, 0.9707], ["O", 0.0504, 0.2005, 0.7824], ["O", 0.5046, 0.1955, 0.8356], ["Si", 0.5536, 0.2009, 0.7939], ["O", 0.6798, 0.1635, 0.6365], ["Si", 0.3338, 0.0382, 0.6407], ["O", 0.5876, 0.6725, 0.7909], ["O", 0.7153, 0.0094, 0.8408], ["O", 0.7166, 0.5809, 0.741], ["Si", 0.1154, 0.0435, 0.8582], ["O", 0.5276, 0.3462, 0.5333], ["O", 0.0046, 0.7151, 0.6066], ["O", 0.2638, 0.0209, 0.9426], ["O", 0.9313, 0.3396, 0.9784], ["Si", 0.7765, 0.8007, 0.6854], ["O", 0.6243, 0.6839, 0.9365], ["O", 0.6131, 0.6672, 0.563], ["O", 0.1339, 0.3347, 0.7316], ["O", 0.9294, 0.8219, 0.9809], ["O", 0.3731, 0.3912, 0.8171], ["Si", 0.2012, 0.2923, 0.9629], ["O", 0.1821, 0.7635, 0.793], ["O", 0.3031, 0.7967, 0.971], ["O", 0.8355, 0.9309, 0.4573], ["O", 0.8318, 0.1184, 0.4915], ["Si", 0.5713, 0.0325, 0.5161], ["Si", 0.4584, 0.7035, 0.6684], ["O", 0.0154, 0.2987, 0.5899], ["O", 0.82, 0.4486, 0.4593], ["O", 0.8101, 0.1167, 0.6914], ["O", 0.9749, 0.1727, 0.9392], ["O", 0.9769, 0.8132, 0.7856], ["O", 0.0005, 0.1977, 0.5265], ["O", 0.3017, 0.4974, 0.8744], ["Si", 0.2216, 0.4121, 0.5177], ["O", 0.7412, 0.5479, 0.8116], ["O", 0.5265, 0.9996, 0.5564]]}, "structure_after_r2scan": {"lattice_angstrom": [[12.697, 0.0, 0.0], [0.0, 12.697, 0.0], [0.0, 0.0, 35.95]], "sites_fractional": [["Ga", 0.9661, 0.9751, 0.432], ["In", 0.2824, 0.2776, 0.4485], ["Ga", 0.9512, 0.4788, 0.4412], ["In", 0.2071, 0.5872, 0.4696], ["Ga", 0.5382, 0.0246, 0.435], ["In", 0.7772, 0.2529, 0.444], ["Ga", 0.5173, 0.4764, 0.4384], ["In", 0.7539, 0.761, 0.452], ["Sb", 0.1004, 0.3578, 0.4033], ["Sb", 0.3878, 0.1332, 0.3989], ["Sb", 0.1198, 0.8537, 0.4035], ["Sb", 0.3866, 0.61, 0.4009], ["Sb", 0.6302, 0.3549, 0.3929], ["Sb", 0.8732, 0.1176, 0.3865], ["Sb", 0.6071, 0.854, 0.3996], ["Sb", 0.8793, 0.6385, 0.4002], ["Ga", 0.9996, 0.2479, 0.3517], ["In", 0.2424, 0.9944, 0.3582], ["Ga", 0.0042, 0.755, 0.3539], ["In", 0.2376, 0.4898, 0.3578], ["Ga", 0.4972, 0.2462, 0.3513], ["In", 0.7325, 0.9816, 0.3529], ["Ga", 0.489, 0.7378, 0.3537], ["In", 0.7531, 0.5059, 0.3548], ["Sb", 0.1164, 0.125, 0.3091], ["Sb", 0.3836, 0.375, 0.3091], ["Sb", 0.1164, 0.625, 0.3091], ["Sb", 0.3836, 0.875, 0.3091], ["Sb", 0.6164, 0.125, 0.3091], ["Sb", 0.8836, 0.375, 0.3091], ["Sb", 0.6164, 0.625, 0.3091], ["Sb", 0.8836, 0.875, 0.3091], ["Ga", 0.0, 0.0, 0.2649], ["In", 0.25, 0.25, 0.2649], ["Ga", 0.0, 0.5, 0.2649], ["In", 0.25, 0.75, 0.2649], ["Ga", 0.5, 0.0, 0.2649], ["In", 0.75, 0.25, 0.2649], ["Ga", 0.5, 0.5, 0.2649], ["In", 0.75, 0.75, 0.2649], ["Sb", 0.1164, 0.375, 0.2208], ["Sb", 0.3836, 0.125, 0.2208], ["Sb", 0.1164, 0.875, 0.2208], ["Sb", 0.3836, 0.625, 0.2208], ["Sb", 0.6164, 0.375, 0.2208], ["Sb", 0.8836, 0.125, 0.2208], ["Sb", 0.6164, 0.875, 0.2208], ["Sb", 0.8836, 0.625, 0.2208], ["Ga", 0.0, 0.25, 0.1766], ["In", 0.25, 0.0, 0.1766], ["Ga", 0.0, 0.75, 0.1766], ["In", 0.25, 0.5, 0.1766], ["Ga", 0.5, 0.25, 0.1766], ["In", 0.75, 0.0, 0.1766], ["Ga", 0.5, 0.75, 0.1766], ["In", 0.75, 0.5, 0.1766], ["Sb", 0.1164, 0.125, 0.1325], ["Sb", 0.3836, 0.375, 0.1325], ["Sb", 0.1164, 0.625, 0.1325], ["Sb", 0.3836, 0.875, 0.1325], ["Sb", 0.6164, 0.125, 0.1325], ["Sb", 0.8836, 0.375, 0.1325], ["Sb", 0.6164, 0.625, 0.1325], ["Sb", 0.8836, 0.875, 0.1325], ["Ga", 0.0024, 0.997, 0.0896], ["In", 0.2524, 0.2514, 0.0883], ["Ga", 0.9857, 0.5131, 0.0936], ["In", 0.2585, 0.7494, 0.0858], ["Ga", 0.4965, 0.0035, 0.0878], ["In", 0.7532, 0.2476, 0.0878], ["Ga", 0.5111, 0.4959, 0.085], ["In", 0.7429, 0.7564, 0.0847], ["Sb", 0.1088, 0.3934, 0.0556], ["Sb", 0.3856, 0.1336, 0.0411], ["Sb", 0.1293, 0.8904, 0.0439], ["Sb", 0.395, 0.6279, 0.0378], ["Sb", 0.6314, 0.37, 0.0382], ["Sb", 0.8831, 0.1122, 0.045], ["Sb", 0.5911, 0.8744, 0.0403], ["Sb", 0.8861, 0.6216, 0.0428], ["Ga", 0.0108, 0.2545, 0.0149], ["In", 0.2231, 0.0474, 0.9965], ["Ga", 0.0249, 0.743, 0.0075], ["In", 0.2245, 0.5185, 0.0072], ["Ga", 0.512, 0.2405, 0.994], ["In", 0.6956, 0.0385, 0.0039], ["Ga", 0.4403, 0.7731, 0.9832], ["In", 0.805, 0.4572, 0.9961], ["O", 0.2079, 0.4035, 0.4797], ["O", 0.1731, 0.6557, 0.6448], ["O", 0.2516, 0.6133, 0.9241], ["O", 0.6275, 0.0489, 0.9085], ["Si", 0.7177, 0.643, 0.5413], ["Si", 0.5938, 0.3491, 0.6727], ["O", 0.3445, 0.6288, 0.6813], ["Si", 0.4712, 0.591, 0.7969], ["Si", 0.4037, 0.4396, 0.854], ["Si", 0.7214, 0.4547, 0.4901], ["Si", 0.2851, 0.0528, 0.7219], ["O", 0.5082, 0.2885, 0.7709], ["O", 0.3707, 0.1409, 0.6434], ["O", 0.167, 0.9738, 0.8196], ["Si", 0.9099, 0.6177, 0.5871], ["Si", 0.9574, 0.1451, 0.8122], ["O", 0.4699, 0.4926, 0.7682], ["O", 0.5157, 0.081, 0.7693], ["Si", 0.0253, 0.4999, 0.5237], ["O", 0.4953, 0.652, 0.628], ["Si", 0.8766, 0.7413, 0.7591], ["O", 0.6938, 0.5695, 0.8803], ["Si", 0.678, 0.5592, 0.9247], ["O", 0.8901, 0.5799, 0.8587], ["O", 0.9744, 0.3714, 0.655], ["O", 0.6607, 0.8473, 0.6821], ["O", 0.6792, 0.9584, 0.506], ["O", 0.6083, 0.0681, 0.7031], ["O", 0.3924, 0.1095, 0.8923], ["O", 0.2943, 0.9861, 0.6831], ["O", 0.2135, 0.4734, 0.6895], ["O", 0.8203, 0.285, 0.6194], ["O", 0.3337, 0.852, 0.8165], ["Si", 0.9306, 0.1028, 0.6849], ["O", 0.0484, 0.7695, 0.8513], ["O", 0.5861, 0.4739, 0.9329], ["O", 0.6785, 0.1732, 0.7968], ["Si", 0.9526, 0.1452, 0.4879], ["O", 0.8212, 0.8032, 0.7248], ["Si", 0.9726, 0.8652, 0.6688], ["Si", 0.0849, 0.1959, 0.7407], ["O", 0.6436, 0.8513, 0.8889], ["Si", 0.6255, 0.2582, 0.5293], ["O", 0.7416, 0.6573, 0.6762], ["Si", 0.7139, 0.5437, 0.6964], ["Si", 0.9796, 0.3031, 0.9376], ["Si", 0.0407, 0.2797, 0.5482], ["O", 0.5138, 0.9796, 0.854], ["O", 0.4215, 0.9611, 0.618], ["O", 0.125, 0.7722, 0.9225], ["O", 0.0991, 0.3437, 0.9383], ["O", 0.5371, 0.6891, 0.7033], ["Si", 0.0078, 0.5424, 0.846], ["Si", 0.3785, 0.2187, 0.6791], ["O", 0.8975, 0.9857, 0.9353], ["Si", 0.904, 0.3457, 0.8567], ["O", 0.1923, 0.1071, 0.8782], ["O", 0.9951, 0.5702, 0.677], ["O", 0.4655, 0.3221, 0.9567], ["O", 0.8013, 0.6726, 0.5746], ["Si", 0.6949, 0.6183, 0.7806], ["O", 0.8637, 0.0765, 0.7935], ["O", 0.3545, 0.2346, 0.4983], ["O", 0.8565, 0.8273, 0.655], ["Si", 0.9164, 0.4844, 0.6586], ["O", 0.1013, 0.5612, 0.8763], ["O", 0.4873, 0.9948, 0.4813], ["O", 0.0082, 0.0781, 0.8453], ["O", 0.3745, 0.1449, 0.7166], ["O", 0.3416, 0.4161, 0.5354], ["Si", 0.6996, 0.2536, 0.6122], ["O", 0.3672, 0.6625, 0.7906], ["O", 0.2641, 0.6795, 0.854], ["O", 0.7285, 0.7171, 0.5055], ["O", 0.3227, 0.3692, 0.7443], ["O", 0.7482, 0.8487, 0.9503], ["O", 0.0159, 0.7773, 0.697], ["O", 0.2223, 0.0008, 0.6161], ["Si", 0.4389, 0.0824, 0.8518], ["Si", 0.2774, 0.1126, 0.912], ["O", 0.1493, 0.5047, 0.5374], ["Si", 0.5357, 0.7204, 0.5917], ["Si", 0.7565, 0.0114, 0.4755], ["O", 0.1725, 0.1109, 0.7279], ["O", 0.7892, 0.3974, 0.8551], ["O", 0.9961, 0.418, 0.8378], ["O", 0.6313, 0.2716, 0.9169], ["O", 0.7394, 0.5186, 0.5287], ["Si", 0.0243, 0.6545, 0.7089], ["Si", 0.8679, 0.107, 0.9305], ["O", 0.9829, 0.3812, 0.529], ["O", 0.6245, 0.512, 0.4697], ["O", 0.1405, 0.2064, 0.9904], ["Si", 0.5457, 0.8201, 0.6991], ["O", 0.0227, 0.0556, 0.4683], ["O", 0.137, 0.6606, 0.9833], ["O", 0.2712, 0.2866, 0.6793], ["O", 0.532, 0.8388, 0.9524], ["O", 0.7003, 0.3231, 0.4986], ["O", 0.9244, 0.8048, 0.907], ["Si", 0.4167, 0.3778, 0.7745], ["O", 0.0516, 0.974, 0.5703], ["O", 0.7793, 0.7127, 0.7858], ["Si", 0.2269, 0.5828, 0.8809], ["O", 0.5947, 0.1433, 0.5152], ["O", 0.6851, 0.2452, 0.5682], ["Si", 0.0443, 0.8199, 0.8921], ["O", 0.6227, 0.3444, 0.6286], ["Si", 0.2858, 0.964, 0.8027], ["Si", 0.4897, 0.8997, 0.5874], ["O", 0.9379, 0.6391, 0.7414], ["O", 0.0836, 0.9388, 0.888], ["Si", 0.6893, 0.1439, 0.6811], ["Si", 0.1342, 0.9278, 0.596], ["O", 0.4289, 0.3953, 0.4669], ["O", 0.4454, 0.818, 0.6702], ["O", 0.9653, 0.1601, 0.647], ["Si", 0.2324, 0.3641, 0.712], ["O", 0.469, 0.5424, 0.839], ["Si", 0.7392, 0.0593, 0.8007], ["O", 0.7898, 0.154, 0.8995], ["O", 0.7834, 0.5262, 0.9463], ["Si", 0.2856, 0.7344, 0.8138], ["Si", 0.0561, 0.7343, 0.8085], ["O", 0.1827, 0.8047, 0.5899], ["Si", 0.2081, 0.712, 0.9487], ["O", 0.2962, 0.9765, 0.7579], ["Si", 0.1109, 0.7383, 0.6186], ["O", 0.681, 0.0765, 0.4457], ["O", 0.2636, 0.3838, 0.98], ["O", 0.9261, 0.3451, 0.9009], ["Si", 0.2211, 0.5988, 0.6827], ["O", 0.9784, 0.1698, 0.7185], ["O", 0.269, 0.226, 0.9323], ["Si", 0.6389, 0.8032, 0.9311], ["O", 0.611, 0.4711, 0.6856], ["O", 0.0234, 0.5389, 0.4807], ["O", 0.4709, 0.3739, 0.8839], ["Si", 0.6292, 0.9707, 0.8727], ["Si", 0.944, 0.273, 0.6281], ["O", 0.5921, 0.8332, 0.6043], ["O", 0.6722, 0.2663, 0.6942], ["Si", 0.589, 0.0088, 0.7428], ["Si", 0.6751, 0.1552, 0.9285], ["O", 0.1665, 0.2983, 0.544], ["Si", 0.7762, 0.5228, 0.8513], ["O", 0.9584, 0.5774, 0.5486], ["O", 0.4364, 0.787, 0.5729], ["O", 0.9317, 0.2486, 0.4625], ["Si", 0.4156, 0.3413, 0.5087], ["O", 0.8865, 0.5258, 0.6172], ["Si", 0.5372, 0.3588, 0.9223], ["O", 0.3479, 0.0589, 0.822], ["O", 0.529, 0.8982, 0.7339], ["O", 0.4758, 0.3017, 0.6786], ["O", 0.9016, 0.2412, 0.8329], ["Si", 0.8753, 0.8618, 0.9436], ["O", 0.0365, 0.6077, 0.8087], ["O", 0.6966, 0.9874, 0.766], ["O", 0.7751, 0.1296, 0.9624], ["O", 0.0675, 0.8563, 0.6371], ["O", 0.8135, 0.4708, 0.6845], ["O", 0.9741, 0.9827, 0.6845], ["O", 0.1497, 0.6431, 0.7171], ["O", 0.5936, 0.1381, 0.9706], ["O", 0.0498, 0.183, 0.7839], ["O", 0.5037, 0.181, 0.8346], ["Si", 0.5511, 0.1853, 0.7928], ["O", 0.6725, 0.1459, 0.6358], ["Si", 0.3276, 0.0198, 0.6402], ["O", 0.5766, 0.6588, 0.7891], ["O", 0.7147, 0.0008, 0.8403], ["O", 0.7073, 0.5664, 0.7401], ["Si", 0.1166, 0.0244, 0.8573], ["O", 0.5231, 0.3316, 0.5324], ["O", 0.0012, 0.6913, 0.6047], ["O", 0.2597, 0.0225, 0.9427], ["O", 0.9268, 0.3368, 0.9781], ["Si", 0.7687, 0.781, 0.684], ["O", 0.6387, 0.6767, 0.936], ["O", 0.6033, 0.6507, 0.5628], ["O", 0.1278, 0.3142, 0.7315], ["O", 0.9355, 0.8225, 0.9798], ["O", 0.3727, 0.3719, 0.817], ["Si", 0.1984, 0.2928, 0.9606], ["O", 0.1738, 0.7499, 0.7923], ["O", 0.3051, 0.78, 0.965], ["O", 0.8317, 0.9203, 0.4558], ["O", 0.8311, 0.0999, 0.4942], ["Si", 0.5661, 0.0176, 0.5151], ["Si", 0.45, 0.6877, 0.6686], ["O", 0.0142, 0.2783, 0.5915], ["O", 0.8201, 0.4385, 0.4615], ["O", 0.8052, 0.1011, 0.6903], ["O", 0.9742, 0.1743, 0.9373], ["O", 0.9688, 0.7973, 0.7836], ["O", 0.0016, 0.176, 0.5276], ["O", 0.2935, 0.4783, 0.8721], ["Si", 0.2191, 0.4007, 0.5251], ["O", 0.7284, 0.5316, 0.8102], ["O", 0.5207, 0.9809, 0.5548]]}, "definitions": "The barrier for holes is the channel's valence edge less the insulator's, and that for electrons is the insulator's conduction edge less the channel's. By our own rule, the glass's valence edge passes over one filled level for every 20 anions, which in oxides usually puts it 0.2 to 0.7 eV under the highest, and with nitrogen can put it further. Its conduction edge passes over up to as many empty levels that are spread over fewer than ten atoms.", "notes_on_the_results": {"caveats": ["The channel has next to no gap in this calculation, and any that the real one has would lower the barrier for electrons."]}, "run_times": ["r²SCAN and HSE06 on the channel's crystal in our DFT code (8 atoms): 296 s on 16 vCPUs (Intel Xeon).", "melt, quench and vibrations of the glass with PET-MAD, 6 runs (117 atoms): 2,438 to 2,602 s each on 4 vCPUs (AMD EPYC).", "r²SCAN relaxation of the glass in our DFT code, 6 runs (117 atoms): 114 to 294 s each on 16 vCPUs (AMD EPYC, Intel Xeon).", "levels of the glass in our DFT code, once with HSE06 and twice with dielectric-dependent PBE0, 6 runs (117 atoms): 205 to 374 s each on 16 vCPUs (AMD EPYC, Intel Xeon).", "melt and quench of the insulator on the channel with PET-MAD, 10 runs (289 atoms): 1,551 to 2,124 s each on 16 vCPUs (AMD EPYC).", "r²SCAN relaxation of the stack in our DFT code, 10 runs (289 atoms): 316 to 804 s each on 16 vCPUs (AMD EPYC, Intel Xeon)."]}